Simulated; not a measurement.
{"what": "One Xe atom of 14.3 eV hits bare Pt(111), at 45° from the normal, as an ion from a plasma would", "aimed_at": "point 24 of an evenly scattered sequence, travelling at 69° from the x axis", "series": "Other records change one of the energy, the projectile, the angle, the aim and the surface.", "method": "Born–Oppenheimer dynamics on r²SCAN forces from plane-wave PAW DFT in VASP, at a cutoff of 400 eV, with the PAW files Pt and Xe_GW, the Γ point, Gaussian smearing of 0.2 eV and no dipole correction. Our script moved the atoms by velocity Verlet, with a varying time step. The slab was relaxed in r²SCAN, to forces of 0.02 eV/Å, and starts at rest, with no thermal or zero-point motion. The Xe arrives as a neutral atom with 14.3 eV far from the surface, and stands for an ion that has been neutralised on its way in. The atoms at the slab's back are on weak springs, with friction and a mass of at least 16 daltons, so that they take up the shock as a deep solid would. Atoms over 5.5 Å to the side of the first contact have a weaker friction, which takes up what would have spread sideways, unless the projectile has touched them or they're off their sites. Spin-polarised states are tried as atoms come loose, but only for H and for those with two or more unpaired electrons when free, and not always for fast ones, which can be taken out from 1 Å beyond a bond's length. If a trial's state is lower, and the atom or group that gains the moment is loose, that gets the difference back as motion, having been pulled back by too high a state. Otherwise the difference is lost. Whatever comes clear of the slab is taken out of the cell, and its energy is corrected for the rest of its way by calculating it and the slab apart. The run ends 60 fs after the last atom had 1 eV or was on its way out, or at a limit of time or steps. It goes on for up to 510 fs after the hardest collision while a halogen, or a projectile heavier than He, is driven in and most of the energy is potential, since it may then rebound. If a bond has changed, an atom other than H is over 2 Å from its place, or the slab has gained or lost an atom, it's then relaxed with its back held, which is a sudden quench.", "surface": "The slab was cut from the bulk crystal, with 5 atomic layers. The lowest 2 are held at the bulk's places. For this impact it was repeated sideways, to 2.33 times the area. The cell is Pt₁₄₀, over 187 Å², and 9.0 Å thick. Here only 28 atoms count as its back, and the rest are free.", "known_errors": "This is one trajectory, and no yield or mean. The first collision changes smoothly with the aim and the energy, but what leaves and what damage stays can change wholly with a shift of a few tenths of an Å, as a real surface's vibrations would bring. The surface is undamaged, where one under a plasma is soon disordered. The electrons stay in their ground state, so an ion's neutralisation energy and any heating of the electrons are left out. The usual cells' sizes and frictions were tested with the learned potential NEP89 and a ZBL repulsion, on 780 impacts of Ar at 25 to 75 eV on 13 surfaces, against cells of about 800 to 1,500 atoms, which for the amorphous ones were wider but no deeper. The projectile's fate was the same in 97%, and the energy that it kept differed by a mean 0.4% of the impact's. Where either cell lost an atom off its top, both lost as many in about 70%. The counts of broken bonds differed by 28% of their mean. In r²SCAN this method passed our check against measured scattering and trapping of noble gases on Pt and W, which doesn't test damage or sputtering. For Xe of 4 to 14 eV on Pt(111), the 89 of 96 trajectories that left at the measured angles lost a mean 47% of their energy, against 53% measured at 800 K (Rettner, Barker and Bethune, Phys. Rev. Lett. 67, 2183 (1991), read off a later replot). Their mean error was 11% of the loss, and 34% of its larger changes, of which 94% had the right sign. That met the mark that we had set beforehand. Of He atoms of 8, 15 and 25 eV on W(100), in a narrower cell of 64 atoms with the c(2×2) reconstruction, 0 of 32, 4 of 32, 9 of 32 weren't reflected, which a thin slab and a short run overstate, against 1%, 6%, 20% measured (van Gorkum and Kornelsen, Radiat. Eff. 52, 25 (1980)). That met the mark that we had set beforehand.", "depths": "Depths count down from the host's top, which is the highest atom of its own elements in the slab at rest, outside any loose molecule, and are negative above that. Bonds are judged by distance.", "first_atoms_near_the_line_of_flight_in_r²SCAN": [{"atom": "Pt", "depth_Å": 0.0, "off_the_line_by_Å": 0.44, "bonded_to": "9 Pt", "its_shortest_bond_Å": 2.77, "Bader_charge_e": -0.05}, {"atom": "Pt", "depth_Å": 0.0, "off_the_line_by_Å": 1.89, "bonded_to": "9 Pt", "its_shortest_bond_Å": 2.77, "Bader_charge_e": -0.05}, {"atom": "Pt", "depth_Å": 2.33, "off_the_line_by_Å": 1.86, "bonded_to": "12 Pt", "its_shortest_bond_Å": 2.77, "Bader_charge_e": 0.04}, {"atom": "Pt", "depth_Å": 2.33, "off_the_line_by_Å": 1.99, "bonded_to": "12 Pt", "its_shortest_bond_Å": 2.77, "Bader_charge_e": 0.04}], "outcome_in_r²SCAN": "The Xe is reflected, and keeps 5.37 eV (37.5% of its energy). Nothing else leaves within 312 fs. No bond is left broken or new.", "the_trajectory_in_r²SCAN": {"fs": 312, "steps": 77, "the_projectile's_greatest_depth_Å": -1.58, "its_closest_approaches_Å": {"Pt": 1.96}, "what_came_clear": [{"what": "Xe", "through": "the top", "clear_after_fs": 252, "kinetic_energy_far_away_eV": 5.37, "degrees_from_the_normal": 42, "turned_by_degrees": 95, "cost_of_the_rest_of_its_way_when_taken_out_eV": 0.03}], "greatest_kinetic_energy_of_one_of_the_slab's_atoms_eV": {"Pt": {"in_the_trajectory": 5.91, "from_a_head-on_collision_of_two_free_atoms": 13.75}}, "where_the_energy_is_at_the_end_eV": {"the_motion_of_all_that_left": 5.37, "the_motion_of_all_that_stayed": 2.28, "potential_energy": 2.66, "taken_up_by_friction": 3.98, "lost_by_the_total's_error": 0.01}, "some_steps": {"columns": ["fs", "the projectile's depth, Å", "its kinetic energy, eV", "its nearest atom, Å", "the slab's kinetic energy, eV", "the potential energy, eV"], "rows": [[1.3, -4.19, 14.37, "Pt 4.42", 0.0, -0.07], [16.5, -3.69, 14.4, "Pt 3.83", 0.0, -0.11], [30.6, -3.23, 14.41, "Pt 3.31", 0.0, -0.11], [44.8, -2.77, 14.27, "Pt 2.84", 0.0, 0.03], [59.1, -2.32, 13.51, "Pt 2.48", 0.01, 0.78], [74.0, -1.9, 11.65, "Pt 2.31", 0.16, 2.48], [91.1, -1.6, 6.06, "Pt 1.98", 1.63, 6.63], [95.2, -1.58, 4.51, "Pt 1.96", 2.85, 6.99], [142.1, -2.35, 5.38, "Pt 3.32", 4.25, 4.59], [165.1, -2.84, 5.49, "Pt 3.54", 4.12, 4.43], [188.0, -3.33, 5.49, "Pt 3.77", 3.05, 4.8], [233.9, -4.31, 5.42, "Pt 4.47", 2.07, 4.25], [276.3, null, null, null, 1.87, 3.66]]}}, "the_hardest_collision": {"about": "The step with the greatest force on the projectile, before anything had left. Its potential energy counts from the slab at rest and the projectile far away, and is a single point in each method on r²SCAN's structures. ", "fs": 95.2, "depth_Å": -1.58, "nearest_atom": "Pt", "distance_Å": 1.96, "r²SCAN_force_eV_per_Å": 26.2, "the_projectile's_kinetic_energy_eV": 4.51, "potential_energy_eV": {"r²SCAN": 6.99, "r²SCAN+rVV10": 6.64, "PBEsol": 6.24, "RPBE": 8.03}, "the_methods'_spread": "1.79 eV, which is 13% of the impact's energy"}, "tests": [{"test": "The whole impact again in PBEsol, on the slab relaxed in that at the same lattice", "outcome": "The Xe is reflected, and keeps 4.98 eV (34.8% of its energy). Nothing else leaves within 316 fs. No bond is left broken or new.", "the_projectile's_greatest_depth_Å": -1.56, "the_fastest_recoil_eV": 6.29}, {"test": "The whole impact again in RPBE, on the slab relaxed in that at the same lattice", "outcome": "The Xe is reflected, and keeps 6.00 eV (42.0% of its energy). Nothing else leaves within 309 fs. No bond is left broken or new.", "the_projectile's_greatest_depth_Å": -1.62, "the_fastest_recoil_eV": 5.55}], "starting_structure": {"about": "36 atoms at and beneath the first contact, relaxed in r²SCAN. All places are in Cartesian Å, with x and y from the aim, and z from the host's top. The line of flight crosses x = y = 0 at z = 2.00.", "cell": [[14.422, 2.776, 0.0], [-9.615, 11.102, 0.0], [0.0, 0.0, 23.0]], "atoms": ["Pt 0.25 -1.09 0.00", "Pt -2.15 0.30 0.00", "Pt 0.25 -3.86 0.00", "Pt 2.66 -2.48 0.00", "Pt -2.15 3.07 0.00", "Pt -4.55 -3.87 0.00", "Pt -4.56 1.69 0.00", "Pt 2.66 -5.25 0.00", "Pt 2.66 3.07 0.00", "Pt -2.15 -2.48 0.00", "Pt 0.25 1.69 0.00", "Pt 2.66 0.30 0.00", "Pt -4.55 -1.09 0.00", "Pt -2.15 -5.25 0.00", "Pt 5.06 -1.09 0.00", "Pt 0.25 -6.64 0.00", "Pt 0.25 4.46 0.00", "Pt -0.55 -2.48 -2.33", "Pt -0.55 0.30 -2.33", "Pt 1.86 -1.09 -2.33", "Pt -2.95 -1.09 -2.33", "Pt 1.86 -3.86 -2.33", "Pt 1.86 1.69 -2.33", "Pt -2.95 -3.86 -2.33", "Pt -2.95 1.69 -2.33", "Pt -0.55 -5.25 -2.33", "Pt -0.55 3.08 -2.33", "Pt 4.26 -2.47 -2.33", "Pt 4.26 0.30 -2.33", "Pt -5.36 -2.47 -2.33", "Pt -5.35 0.30 -2.33", "Pt -1.35 -1.09 -4.62", "Pt 1.06 -2.47 -4.62", "Pt 1.06 0.30 -4.62", "Pt -1.35 -3.86 -4.63", "Pt -1.35 1.69 -4.62"]}, "run_times": ["r²SCAN relaxation in VASP (140 atoms): 4,048 s on 32 vCPUs (AMD EPYC).", "single points of a free atom or molecule in VASP, in several spin states (r²SCAN) (1 atoms): 139 s on 16 vCPUs (AMD EPYC).", "a leg of a r²SCAN trajectory in VASP, 2 runs (141 atoms): 4,925 to 12,138 s each on 32 vCPUs (Intel Xeon).", "single points in VASP (r²SCAN, r²SCAN+rVV10, PBEsol, RPBE), 2 runs (140 to 141 atoms): 1,139 to 1,271 s each on 32 vCPUs (AMD EPYC, Intel Xeon).", "single points of a free atom or molecule in VASP, in several spin states (r²SCAN, r²SCAN+rVV10, PBEsol, RPBE) (1 atoms): 111 s on 16 vCPUs (AMD EPYC).", "r²SCAN single point in VASP, with Bader's charges by critic2 (140 atoms): 1,088 s on 32 vCPUs (Intel Xeon).", "PBEsol relaxation in VASP (140 atoms): 2,314 s on 32 vCPUs (Intel Xeon).", "single points of a free atom or molecule in VASP, in several spin states (PBEsol) (1 atoms): 17 s on 16 vCPUs (AMD EPYC).", "a leg of a PBEsol trajectory in VASP (141 atoms): 9,112 s on 32 vCPUs (Intel Xeon).", "RPBE relaxation in VASP (140 atoms): 1,900 s on 32 vCPUs (Intel Xeon).", "single points of a free atom or molecule in VASP, in several spin states (RPBE) (1 atoms): 22 s on 16 vCPUs (AMD EPYC).", "a leg of a RPBE trajectory in VASP (141 atoms): 6,739 s on 32 vCPUs (Intel Xeon)."]}